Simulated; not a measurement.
{"material": "amorphous SiO₂/largely crystalline HfO₂ with an oxide layer of 50% Pa and 50% Ti, at 3.6×10¹⁴ cations/cm²", "family": "thinner and thicker dipole layers between amorphous silica and largely crystalline hafnia", "design": {"dopant": "Pa", "codopant": "Ti", "share": 50, "cations": 4}, "added_cations_1e14_per_cm2": {"Pa": 1.81, "Ti": 1.81}, "method": "Learned potentials made this structure. NEP89 quenched the two films, and PET-MAD relaxed them, and then, with every mass set to 25 u, melted the middle of the stack at 5000 K, held it at 3200 K for 4.5 ps, cooled it to 1400 K in 9 ps and then to 100 K, and relaxed it. r²SCAN at 500 eV (PAW, Γ point, dipole correction) then relaxed it for up to 12 steps, towards 0.12 eV/Å. Atoms tagged 0 stayed where the potentials put them, and those tagged 2 moved as one body. The undoped stacks' and crystalline oxides' values were calculated beforehand in the DFT code, with the same PAW files. A threshold shift is the vacuum step of a blank, which is the same stack with a layer of HfO₂, less this stack's. The blank's layer has as many cations as this one. What HSE06 adds to the blank is taken from a blank with eight. No cell was tested for whether bonds still join the silica to the hafnia.", "check_against_measurements": "At this dose the method failed its check. With La, Al and Y, mean shifts from the blank were 0.165 V off, where predicting no shift gives 0.166, though the three came out in the measured order. From the stack with no layer, which wasn't the check's zero, they were 0.05 V off. The measured values were interpolated or scaled from other doses, and the other elements and quantities are unchecked at this one. No measured shift was compared for Pa. Measured with Ti alone, in other stacks: about +0.25 V for 1 nm of its oxide (Maeng et al., Applied Physics Letters 96, 082905, 2010).", "limits": "There is no silicon channel, gate metal or fixed charge, and the layer was put at the interface by hand. The potentials have no explicit long-range electrostatics. PET-MAD's energies favour large dipoles more than r²SCAN's do, so it probably exaggerates differences between layers. The slab's free faces can set its gap. The melt's height is fixed by an assumed volume for each oxide, which the added thickness mostly repeats.", "note": "This is one small glass. Its step scatters from glass to glass by 0.6 to 1.2 V, depending on the layer, so only the mean of many is a prediction. A state's shares are as the DFT code divides it among the atoms, and another division would give other shares.", "zero_of_the_shifts": "The blank only adds HfO₂ to HfO₂, which should shift nothing, yet its vacuum step lies 0.21 ± 0.05 V from that of the stack with no layer, for an unknown cause. So the zero of these shifts is unsure by about that much, and those from the blank were mostly more negative than the measured ones. This layer's mean shift is negative from the blank and positive from the stack with no layer, so the calculation doesn't show which way it moves a threshold.", "threshold_shift_of_all_cells_V": {"mean": -0.113, "standard_error": 0.058, "cells": 128, "mean_from_the_stack_with_no_layer": 0.1}, "r2SCAN": {"vacuum_step_hafnia_less_silica_eV": -1.783, "slab_gap_eV": 2.904, "highest_filled_state_shares": {"O": 0.94, "Si": 0.0, "Hf": 0.04, "Pa": 0.0, "Ti": 0.02}, "lowest_empty_state_shares": {"O": 0.11, "Si": 0.0, "Hf": 0.01, "Pa": 0.86, "Ti": 0.03}, "threshold_shift_V": -0.035, "largest_force_left_eV_per_angstrom": 4.233, "dopants": {"Pa": {"effective_coordination_number": 5.27, "oxygen_bond_angstrom": 2.161, "share_of_its_oxygens_on_Si": 0.4, "share_of_its_oxygens_on_Hf": 0.4}, "Ti": {"effective_coordination_number": 4.37, "oxygen_bond_angstrom": 1.872, "share_of_its_oxygens_on_Si": 0.11, "share_of_its_oxygens_on_Hf": 0.78}}, "Si_O_Si_bridges": 43, "oxygens_on_one_Si": 10, "O_O_bonds": 0}, "structure_from_the_learned_potentials": {"cell_angstrom": [10.5, 10.5, 28.0], "elements": "O O O Si O O Si Si O O O O O O Si O O Si Si O O O Si O O Si Si Si Si O O O Si Si O O O O O O O O O Si O Si O O O O O O Si Si Si O Si O Si O Si O O Si O Si Si O O O O O O O Hf Hf O O O Hf O O O Hf O Hf Hf O O O O Hf O Hf O O Hf O Hf O Hf O O Hf O Hf O O O O O O Hf O O O O Hf Hf Hf O O O O O Hf O Hf O O O Hf Hf Hf O O Hf O Hf O O O O O Pa Ti O O O Pa O O O O Ti O O", "tags": "0101010001001100011110011111000000101000011100110011001110000000111100112121111221111222211111112111122221221222211122112221111212112112212211211111111111111", "positions_angstrom": [[1.491, 1.993, 8.838], [2.457, 6.439, 17.092], [9.067, 2.102, 5.332], [4.216, 8.846, 12.123], [9.126, 8.83, 7.489], [3.307, 0.911, 9.665], [10.117, 4.784, 8.213], [3.852, 3.66, 6.501], [1.049, 8.034, 7.556], [5.853, 8.415, 9.402], [8.272, 7.332, 5.489], [5.706, 0.946, 8.059], [7.36, 2.206, 9.712], [0.67, 10.02, 9.063], [5.2, 6.271, 7.115], [8.322, 10.027, 5.294], [3.523, 3.583, 8.061], [1.637, 0.622, 9.743], [8.571, 2.084, 13.701], [9.971, 1.433, 13.19], [7.831, 7.988, 11.261], [2.605, 4.09, 5.588], [10.39, 8.672, 8.492], [1.264, 0.686, 11.351], [10.141, 6.987, 12.126], [7.026, 3.072, 11.026], [6.726, 8.991, 10.616], [4.166, 3.463, 11.811], [1.323, 4.971, 5.963], [8.034, 4.657, 5.685], [4.728, 7.453, 6.109], [4.507, 6.543, 8.563], [7.152, 0.854, 8.81], [3.943, 8.838, 6.405], [3.572, 8.399, 10.634], [4.949, 4.838, 6.411], [3.194, 3.419, 10.528], [9.481, 3.463, 7.509], [6.614, 1.457, 5.613], [8.233, 0.871, 7.591], [0.058, 4.29, 5.223], [7.491, 10.212, 9.891], [0.344, 4.097, 12.762], [4.293, 8.049, 9.189], [1.112, 4.947, 7.591], [1.286, 8.006, 5.944], [7.362, 4.631, 10.78], [3.37, 2.848, 13.068], [4.82, 10.1, 5.978], [6.773, 6.34, 7.376], [5.547, 2.667, 11.515], [9.948, 7.876, 9.786], [9.26, 3.594, 5.892], [5.319, 1.043, 6.468], [2.992, 2.537, 9.197], [0.941, 10.003, 13.868], [4.21, 5.934, 13.374], [9.29, 6.03, 7.574], [9.034, 8.709, 5.865], [0.013, 8.662, 5.215], [8.076, 6.075, 6.492], [2.578, 8.879, 5.555], [1.52, 6.485, 5.466], [8.101, 0.973, 5.968], [4.3, 7.48, 12.975], [0.26, 0.19, 12.538], [9.46, 8.17, 11.298], [9.764, 9.649, 11.827], [3.565, 8.89, 7.984], [4.25, 2.17, 6.072], [5.708, 9.41, 11.798], [6.538, 9.156, 16.064], [6.823, 5.301, 22.078], [5.22, 6.0, 17.564], [4.111, 5.538, 22.178], [4.77, 1.858, 17.865], [7.444, 0.953, 14.012], [4.124, 8.606, 17.532], [2.777, 5.449, 13.933], [4.228, 1.636, 22.218], [8.135, 0.187, 22.22], [4.584, 5.009, 12.099], [1.966, 1.879, 15.181], [9.709, 0.654, 18.304], [5.349, 5.758, 14.539], [6.893, 7.229, 21.392], [1.329, 3.494, 20.609], [5.19, 7.251, 22.611], [10.409, 3.419, 22.197], [8.093, 1.217, 17.099], [8.862, 8.637, 14.456], [1.815, 3.717, 13.975], [7.46, 5.125, 16.197], [6.696, 0.634, 15.767], [8.209, 5.848, 13.623], [1.126, 4.323, 15.822], [9.486, 9.009, 22.013], [2.799, 6.85, 19.494], [3.668, 5.25, 18.569], [5.924, 0.177, 18.514], [1.778, 2.755, 17.079], [7.952, 7.987, 22.785], [8.238, 6.111, 20.247], [9.101, 5.038, 21.772], [5.618, 1.885, 20.785], [2.883, 0.078, 14.907], [2.642, 2.045, 21.136], [4.822, 5.326, 20.363], [7.48, 3.745, 18.902], [2.257, 4.951, 21.615], [2.906, 10.428, 22.377], [8.41, 8.942, 20.303], [6.313, 3.807, 20.63], [9.818, 9.836, 16.687], [3.163, 9.431, 20.01], [4.783, 3.441, 18.996], [10.184, 6.698, 22.258], [4.101, 8.865, 21.847], [5.946, 8.719, 17.937], [8.347, 3.354, 17.07], [4.558, 3.586, 22.692], [5.419, 10.446, 22.338], [7.946, 3.226, 21.676], [0.935, 10.09, 18.745], [0.446, 7.298, 18.555], [9.126, 6.574, 18.595], [1.93, 4.05, 18.719], [9.313, 1.73, 21.555], [3.532, 9.911, 13.131], [0.134, 0.281, 22.165], [9.703, 5.051, 17.497], [5.463, 4.658, 16.167], [6.755, 0.046, 20.712], [2.298, 8.494, 18.266], [8.087, 2.857, 12.303], [2.804, 7.279, 22.073], [1.615, 0.149, 20.644], [6.222, 2.723, 16.49], [1.221, 6.756, 20.866], [5.726, 8.7, 20.444], [0.286, 1.765, 20.028], [10.479, 5.113, 20.231], [0.763, 8.725, 20.981], [8.367, 1.075, 19.823], [7.896, 7.047, 15.208], [0.819, 5.893, 16.741], [10.346, 7.134, 15.789], [8.748, 3.018, 14.986], [7.708, 7.533, 17.62], [9.248, 5.058, 11.8], [1.919, 9.266, 16.116], [3.704, 3.733, 16.728], [4.616, 0.716, 15.852], [2.884, 1.384, 17.989], [0.068, 9.018, 15.376], [10.309, 2.371, 17.48], [10.085, 4.756, 9.821]]}, "structure_after_r2SCAN": {"cell_angstrom": [10.5, 10.5, 28.0], "elements": "O O O Si O O Si Si O O O O O O Si O O Si Si O O O Si O O Si Si Si Si O O O Si Si O O O O O O O O O Si O Si O O O O O O Si Si Si O Si O Si O Si O O Si O Si Si O O O O O O O Hf Hf O O O Hf O O O Hf O Hf Hf O O O O Hf O Hf O O Hf O Hf O Hf O O Hf O Hf O O O O O O Hf O O O O Hf Hf Hf O O O O O Hf O Hf O O O Hf Hf Hf O O Hf O Hf O O O O O Pa Ti O O O Pa O O O O Ti O O", "tags": "0101010001001100011110011111000000101000011100110011001110000000111100112121111221111222211111112111122221221222211122112221111212112112212211211111111111111", "positions_angstrom": [[1.491, 1.993, 8.838], [2.009, 5.831, 16.756], [9.067, 2.102, 5.332], [4.039, 8.834, 12.061], [9.126, 8.83, 7.489], [3.329, 0.867, 9.569], [10.117, 4.784, 8.213], [3.852, 3.66, 6.501], [1.049, 8.034, 7.556], [5.8, 8.486, 9.375], [8.272, 7.332, 5.489], [5.706, 0.946, 8.059], [7.446, 2.29, 9.523], [0.652, 10.024, 9.015], [5.2, 6.271, 7.115], [8.322, 10.027, 5.294], [3.523, 3.583, 8.061], [1.663, 0.586, 9.675], [8.47, 1.701, 13.382], [9.978, 1.27, 12.984], [7.74, 7.934, 11.152], [2.605, 4.09, 5.588], [10.39, 8.672, 8.492], [1.315, 0.55, 11.28], [10.054, 6.855, 12.037], [7.19, 3.168, 10.828], [6.645, 8.999, 10.633], [4.26, 3.562, 11.692], [1.323, 4.971, 5.963], [8.034, 4.657, 5.685], [4.728, 7.453, 6.109], [4.507, 6.543, 8.563], [7.152, 0.854, 8.81], [3.943, 8.838, 6.405], [3.484, 8.355, 10.573], [4.949, 4.838, 6.411], [3.135, 3.285, 10.582], [9.481, 3.463, 7.509], [6.614, 1.457, 5.613], [8.233, 0.871, 7.591], [0.058, 4.29, 5.223], [7.378, 10.298, 10.0], [0.979, 4.081, 12.673], [4.266, 8.04, 9.166], [1.112, 4.947, 7.591], [1.286, 8.006, 5.944], [7.74, 4.676, 10.747], [3.903, 2.935, 13.135], [4.82, 10.1, 5.978], [6.773, 6.34, 7.376], [5.656, 2.958, 11.208], [9.939, 7.784, 9.715], [9.26, 3.594, 5.892], [5.319, 1.043, 6.468], [2.995, 2.506, 9.175], [0.773, 9.657, 13.666], [4.304, 5.994, 13.252], [9.29, 6.03, 7.574], [9.034, 8.709, 5.865], [0.013, 8.662, 5.215], [8.076, 6.075, 6.492], [2.578, 8.879, 5.555], [1.52, 6.485, 5.466], [8.101, 0.973, 5.968], [3.91, 7.505, 12.99], [0.244, 0.001, 12.366], [9.362, 8.029, 11.2], [9.706, 9.533, 11.628], [3.565, 8.89, 7.984], [4.25, 2.17, 6.072], [5.6, 9.262, 11.85], [6.337, 8.571, 15.619], [6.423, 4.492, 21.675], [4.762, 5.291, 16.99], [3.71, 4.729, 21.774], [4.573, 1.196, 17.279], [7.436, 0.448, 13.458], [3.737, 7.971, 16.998], [3.412, 5.158, 14.423], [3.827, 0.826, 21.814], [7.734, -0.623, 21.816], [4.355, 5.175, 11.872], [1.812, 1.51, 14.674], [9.318, 0.094, 17.875], [5.747, 5.876, 14.039], [6.492, 6.419, 20.988], [0.928, 2.685, 20.205], [4.789, 6.442, 22.207], [10.008, 2.609, 21.794], [7.584, 0.704, 16.76], [8.616, 8.074, 14.067], [2.176, 3.467, 14.073], [6.957, 4.561, 15.777], [6.604, 0.014, 15.176], [8.617, 5.18, 13.609], [0.695, 3.808, 15.549], [9.085, 8.199, 21.61], [2.47, 6.099, 19.114], [3.324, 4.524, 18.106], [5.505, -0.513, 18.177], [1.35, 2.151, 16.671], [7.551, 7.177, 22.381], [7.838, 5.302, 19.843], [8.701, 4.228, 21.368], [5.218, 1.075, 20.381], [2.623, -0.34, 14.859], [2.241, 1.235, 20.732], [4.421, 4.516, 19.96], [6.982, 2.956, 18.561], [1.856, 4.141, 21.211], [2.505, 9.618, 21.974], [8.01, 8.132, 19.899], [5.912, 2.997, 20.226], [9.412, 9.439, 16.184], [2.781, 8.686, 19.581], [4.232, 2.632, 18.517], [9.784, 5.888, 21.854], [3.7, 8.056, 21.444], [5.552, 8.136, 17.418], [7.805, 2.919, 16.691], [4.158, 2.776, 22.289], [5.018, 9.636, 21.934], [7.546, 2.416, 21.273], [0.531, 9.402, 18.324], [0.129, 6.59, 18.303], [8.694, 6.23, 18.402], [1.588, 3.277, 18.333], [8.912, 0.921, 21.151], [3.312, 9.909, 12.988], [-0.267, -0.529, 21.761], [9.068, 4.672, 17.204], [4.93, 4.237, 15.352], [6.354, -0.764, 20.308], [1.948, 7.792, 17.849], [8.144, 2.661, 12.085], [2.404, 6.469, 21.67], [1.214, -0.661, 20.241], [5.78, 2.34, 15.963], [0.82, 5.946, 20.462], [5.325, 7.89, 20.041], [-0.12, 0.995, 19.622], [10.097, 4.296, 19.847], [0.362, 7.915, 20.577], [7.974, 0.257, 19.424], [7.733, 6.464, 14.946], [0.334, 5.339, 16.537], [10.044, 6.699, 15.594], [8.427, 2.485, 14.763], [7.259, 6.938, 17.306], [9.641, 4.759, 11.814], [1.532, 8.664, 15.825], [3.203, 3.246, 16.125], [4.607, 0.099, 15.336], [2.647, 0.574, 16.938], [-0.213, 8.538, 14.98], [9.913, 1.814, 17.112], [10.272, 4.697, 9.805]]}, "run_times": ["melt and quench of 2 cells with the learned potential PET-MAD, 64 runs (157 atoms): 2,881 to 5,072 s each on 4 vCPUs (AMD EPYC, Intel Xeon).", "r²SCAN relaxation, 128 runs (157 atoms): 194 to 1,286 s each on 16 vCPUs (AMD EPYC, Intel Xeon).", "HSE06 single point, 4 runs (157 atoms): 409 to 692 s each on 16 vCPUs (AMD EPYC)."]}